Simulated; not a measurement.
{"formula": "Sr2Pt4Al3", "space_group": "Cmce", "property": "orbital make-up of the electronic states", "method": {"name": "r²SCAN, with Löwdin's projections of the states", "program": "our DFT code", "known_error": "In our tests on 61 crystals, our DFT code and VASP agreed within 0.05 eV on a centre and 1 point on a share nine times in ten, but another choice of orbitals often changes a share by 10 to 60% of itself, and typically moves a centre by 0.1 eV, or by 0.3 for an early metal's d and 0.7 for a metal's p."}, "notes": ["Our DFT code projects the states on free atoms' orbitals, made orthogonal by Löwdin's method, and our own script averages over energy, so counts and shares are approximate.", "A shell's centre is the mean energy of the middle 80% of its filled states, over all its element's atoms, and its marks are the means around their 10% and 90% points. Its count includes its share of the bonds, so a formally empty shell has one too.", "Energies are from the Fermi level, and states are counted down to −12 eV, or −17 for Al 3p. A shell may have gaps between its marks, so its centre is a mean and needn't be a level. Weight in a distant band can pull a mark far out, and the centre too.", "Densities of states are of both spins, and are converged to about 5%, except beside narrow peaks and in dips. Those at the Fermi level are averaged over about 0.1 eV, so beside a steep edge they take in its tail.", "The rest of the states lies in shells that aren't named, such as most elements' outer s, or in no orbital, as between the atoms. Most metals' empty p shells aren't projected on, so their neighbours' counts and shares take in part of that weight.", "The empty d shell of Sr is projected on for the shares, and not for the counts.", "The d shell of Sr is wide enough to take in part of the neighbours' states, so its weight at the Fermi level can be too high.", "These states are calculated without spin–orbit coupling, which would split Pt 5d."], "values": {"filled_shells": {"Pt 5d": {"electrons_per_atom": 9.2, "centre_eV": -3.51, "lower_mark_eV": -5.0, "upper_mark_eV": -2.2}, "Al 3p": {"electrons_per_atom": 2.3, "centre_eV": -3.49, "lower_mark_eV": -6.6, "upper_mark_eV": -0.5}}, "states_at_the_fermi_level_per_eV_per_atom": 0.37, "mean_states_per_eV_per_atom_in_ranges_from_the_fermi_level": {"−1.5 to 0 eV": 0.35, "−0.3 to 0 eV": 0.37, "0 to 0.3 eV": 0.33, "0 to 1.5 eV": 0.4}, "shares_at_the_fermi_level_percent": {"Al 3p": 34, "Pt 5d": 22, "Sr 4d": 21, "the rest": 23}, "states_at_the_fermi_level_per_eV_per_atom_of_its_element": {"Sr 4d": 0.35, "Pt 5d": 0.19, "Al 3p": 0.38}}, "structure": {"cell": {"a": 5.777, "b": 15.777, "c": 7.511}, "sites": [["Sr", "8f", 0, 0.105, 0.407], ["Pt", "8e", 0.25, 0.4348, 0.25], ["Pt", "8f", 0, 0.187, 0.0218], ["Al", "4a", 0, 0, 0], ["Al", "8e", 0.25, 0.2729, 0.25]], "relaxed_in": "r²SCAN", "starting_structure": "a calculated one from the Alexandria database"}, "ground_state": {"method": "r²SCAN", "program": "our DFT code", "energy_above_hull_meV_per_atom": 71, "magnetic_order": "none"}, "notes_on_the_results": {"notes": ["Within 1.5 eV of the Fermi level the density of states, per eV and atom and averaged over about 0.1 eV, is highest (0.51) at +0.90 eV. Within 1.5 eV of the Fermi level it is lowest (0.30) at +0.20 eV."]}, "run_times": {"this_property": ["Our DFT code, r²SCAN single point with density of states, 2 runs (18 atoms, 245 k-points, 1,296-point k-mesh for the density of states): 73 to 75 s each on 16 vCPUs (Intel Xeon).", "Of these, the runs added for the analysis of the shells (methods run: r²SCAN) used 20 vCPU-minutes.", "Of these, the runs added for the analysis of the Fermi level (methods run: r²SCAN) used 19 vCPU-minutes.", "A calculation may also rest on runs that weren't added for it."]}}